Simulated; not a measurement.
{"formula": "NiRh9Ir2", "space_group": "P4/mmm", "property": "altermagnetism and spin splitting", "method": {"name": "r²SCAN", "program": "dft", "known_error": "Its classing of a given order agreed with a second analysis for all 137 antiferromagnets in our tests, so it is as sure as the calculated order and structure."}, "notes": ["The values leave out spin–orbit coupling.", "The remaining notes are on the crystal's structure and ground state.", "r²SCAN can give a metal moments that are too large, or that the real one lacks, and can choose the wrong order."], "caution": "The crystal's structure or ground state is in some doubt; see the notes after the results.", "values": {"is_altermagnet": false, "largest_spin_moment_within_a_sphere_μB": 0.9}, "structure": {"cell": {"a": 3.791, "c": 11.348}, "sites": [["Ni", "1a", 0, 0, 0], ["Rh", "1c", 0.5, 0.5, 0], ["Rh", "2e", 0, 0.5, 0.5], ["Rh", "2h", 0.5, 0.5, 0.3332], ["Rh", "4i", 0, 0.5, 0.1638], ["Ir", "2g", 0, 0, 0.3291]], "relaxed_in": "r²SCAN", "starting_structure": "a calculated one from the Alexandria database"}, "ground_state": {"method": "r²SCAN", "program": "dft", "energy_above_hull_meV_per_atom": 19, "magnetic_order": "antiferromagnetic", "kind_of_order_is_decided_in_this_method": false}, "notes_on_the_results": {"notes": ["In the calculated order, spins are parallel out to 10.72 Å, and opposed in all of the Ni–Ni pairs at 11.35 Å and in none at 11.37 Å. The real crystal's pattern can be another.", "It isn't an altermagnet, since a translation takes one spin's atoms to the other's, which makes the two spins' bands the same at every k-point. None of the orders that were searched is one.", "The remaining notes are on the crystal's structure and ground state.", "The magnetic order is undecided, since the lowest states are too close to rank with confidence."]}}